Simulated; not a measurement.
{"formula": "Ba6Sr3Ca2", "space_group": "C2/m", "property": "Bader charges", "method": {"name": "r²SCAN, with Bader's analysis of the density", "program": "our DFT code", "known_error": "In our tests on over 100 crystals, our DFT code's and VASP's mean charges of an element differed by 0.01 e in the median, and by about 0.3 e at most, in perchlorates, where our DFT code's match a calculation with all the electrons."}, "notes": ["Sites are numbered by element in the order of the structure's list, and are given only where an element's atoms differ by 0.05 e or more.", "A Bader charge is not an oxidation state: in a salt it's usually smaller, and in an alloy it also counts how the atoms share the space.", "Our own script averages the atoms' charges, and gives any maximum of the density on a bond between two like atoms of a non-metal or metalloid to those atoms.", "Electrons between the atoms, as in an electride, count as an atom's unless the density has a maximum there."], "caution": "The crystal's structure or ground state is in some doubt; see the notes after the results.", "values": {"mean_charges_e": {"Ba": 0.29, "Sr": -0.18, "Ca": -0.52}, "charges_of_unlike_sites_e": {"Ba1": 0.22, "Ba2": 0.26, "Ba3": 0.39, "Sr1": -0.22, "Sr2": -0.16}, "mean_basin_volumes_Å3": {"Ba": 55.8, "Sr": 64.4, "Ca": 65.6}, "electrons_outside_the_atoms_per_formula_unit": 0.18}, "structure": {"cell": {"a": 20.676, "b": 4.273, "c": 15.022, "beta": 91.17}, "sites": [["Ba", "4i", 0.0549, 0, 0.2683], ["Ba", "4i", 0.2772, 0, 0.6244], ["Ba", "4i", 0.3666, 0, 0.198], ["Sr", "2a", 0, 0, 0], ["Sr", "4i", 0.3168, 0, 0.9128], ["Ca", "4i", 0.0881, 0, 0.5473]], "relaxed_in": "r²SCAN", "starting_structure": "a calculated one from the Alexandria database"}, "ground_state": {"method": "r²SCAN", "program": "our DFT code", "energy_above_hull_meV_per_atom": 60, "magnetic_order": "antiferromagnetic"}, "repeats": [{"of": "Bader's analysis", "report": ["The program critic2 divided VASP's r²SCAN density of our DFT code's structure among the atoms by Bader's method.", "Bader charges, in e, as each element's mean: Ba +0.29, Sr −0.13 and Ca −0.56.", "The density has maxima away from the nuclei, whose 0.24 electrons per formula unit belong to no atom.", "Where an element's atoms differ, their charges by site are: Ba1 +0.19, Ba2 +0.31, Ba3 +0.37, Sr1 −0.18 and Sr2 −0.10."]}], "notes_on_the_results": {"notes": ["The density has maxima away from the nuclei, whose 0.18 electrons per formula unit belong to no atom.", "The remaining notes are on the crystal's structure and ground state.", "DFT often gives a metal weak moments that the real one lacks, so this one's may not be real.", "Against the structure on which the magnetic orders were first compared, the lowest one's relaxation shifts atoms by up to 0.11 Å."]}, "run_times": {"this_property": ["Our DFT code, r²SCAN single point with Bader charges, 2 runs (22 atoms, 72 k-points, spin-polarised): 28 to 47 min each on 16 vCPUs (AMD EPYC)."]}}